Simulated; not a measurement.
{"formula": "C11H14OS", "space_group": "P-1", "property": "Bader charges", "method": {"name": "r²SCAN+rVV10, with Bader's analysis of the density", "program": "our DFT code", "known_error": "In our tests on over 100 crystals, our DFT code's and VASP's mean charges of an element differed by 0.01 e in the median, and by about 0.3 e at most, in perchlorates, where our DFT code's match a calculation with all the electrons."}, "notes": ["Sites are numbered by element in the order of the structure's list, and are given only where an element's atoms differ by 0.05 e or more.", "A Bader charge is not an oxidation state: in a salt it's usually smaller, and in an alloy it also counts how the atoms share the space.", "Our own script averages the atoms' charges, and gives any maximum of the density on a bond between two like atoms of a non-metal or metalloid to those atoms.", "The remaining notes are on the crystal's structure and ground state.", "In a crystal of molecules, the gap in r²SCAN+rVV10 was typically 35 to 45% narrower than by G₀W₀ in our tests."], "structure": {"cell": {"a": 6.934, "b": 7.101, "c": 11.488, "alpha": 87.89, "beta": 80.37, "gamma": 61.31}, "sites": [["C", "2i", -0.0033, 0.271, 0.4235], ["C", "2i", 0.0932, 0.2055, 0.1997], ["C", "2i", 0.1087, 0.1116, 0.3198], ["C", "2i", 0.2079, 0.0331, 0.1006], ["C", "2i", 0.2254, 0.2147, 0.701], ["C", "2i", 0.3177, 0.9394, 0.8572], ["C", "2i", 0.3245, 0.987, 0.7367], ["C", "2i", 0.4155, 0.7253, 0.8887], ["C", "2i", 0.4255, 0.8174, 0.6517], ["C", "2i", 0.4777, 0.3958, 0.317], ["C", "2i", 0.4822, 0.4408, 0.1981], ["H", "2i", 0.0183, 0.8078, 0.495], ["H", "2i", 0.0838, 0.6919, 0.8053], ["H", "2i", 0.044, 0.3007, 0.7299], ["H", "2i", 0.0971, 0.35, 0.4295], ["H", "2i", 0.1674, 0.6039, 0.5906], ["H", "2i", 0.1299, 0.9305, 0.1059], ["H", "2i", 0.1659, 0.3136, 0.1948], ["H", "2i", 0.2594, 0.2207, 0.6053], ["H", "2i", 0.2948, 0.3017, 0.7405], ["H", "2i", 0.3845, 0.9346, 0.1056], ["H", "2i", 0.4125, 0.6869, 0.9807], ["H", "2i", 0.3995, 0.527, 0.3836], ["H", "2i", 0.4061, 0.6069, 0.174], ["H", "2i", 0.4257, 0.8551, 0.5591], ["O", "2i", 0.2094, 0.9186, 0.3315], ["S", "2i", 0.1815, 0.1606, 0.9606]], "relaxed_in": "r²SCAN+rVV10", "starting_structure": "a measured one from the Crystallography Open Database"}, "values": {"mean_charges_e": {"C": 0.04, "H": 0.05, "O": -1.21, "S": 0.06}, "charges_of_unlike_sites_e": {"C1": -0.08, "C2": -0.03, "C3": 1.04, "C4": -0.1, "C5": -0.02, "C6": -0.2, "C7": 0.0, "C8": -0.02, "C9": -0.05, "C10": -0.06, "C11": -0.05, "H1": 0.08, "H2": 0.06, "H3": 0.04, "H4": 0.05, "H5": 0.04, "H6": 0.06, "H7": 0.06, "H8": 0.02, "H9": 0.04, "H10": 0.06, "H11": 0.05, "H12": 0.07, "H13": 0.07, "H14": 0.04}, "mean_basin_volumes_Å3": {"C": 9.8, "H": 6.4, "O": 18.6, "S": 26.8}}, "ground_state": {"method": "r²SCAN+rVV10", "program": "our DFT code", "energy_above_hull_meV_per_atom": 120, "magnetic_order": "none"}, "notes_on_the_results": {"notes": ["The remaining notes are on the crystal's structure and ground state.", "Its volume ends 9% smaller than in the measured structure from which it began. The calculation leaves out thermal and zero-point expansion."]}, "run_times": {"this_property": ["Our DFT code, r²SCAN+rVV10 single point with Bader charges (54 atoms, 108 k-points): 43 s on 16 vCPUs (AMD EPYC)."]}}